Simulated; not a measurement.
{"formula": "Cu2HgSiS4", "space_group": "I-42m", "property": "lattice thermal conductivity", "of": {"temperature_K": 300}, "method": {"name": "the phonons' Boltzmann equation with three-phonon, four-phonon and isotope scattering, and wave-like tunnelling between branches, on forces from r²SCAN", "program": "The DFT code, phono3py 4.13 and FourPhonon 1.3, with our own scripts for the force constants", "known_error": "In our test of r²SCAN near 300 K on 7 crystals with such strongly damped phonons, it was typically a factor of 1.4 from the measured value, and mostly too low."}, "notes": ["The crystal is taken as perfectly ordered, and any mixing of its elements on one kind of site, as in a solid solution, would usually lower the conductivity, and greatly if their masses differ widely.", "The conductivity is a mean over directions, for the perfect lattice as it is at 0 K, whether or not that survives to this temperature.", "The force constants were fitted to the forces in 140 randomly displaced supercells, with Born charges found by perturbation theory with r²SCAN.", "The strongest bonds set the cubic forces' share, which says little of a loosely held atom.", "The carriers' medians are weighted by the heat that each mode carries, and that of the free path needn't be the product of the other two. These medians follow whichever modes still carry the heat, so more scattering can raise them.", "Branches are counted from the lowest at each wavevector.", "The phonons' mesh has 1,210 wavevectors, and a listed mode's share of the heat is that of all its equivalent wavevectors together. The modes nearest Γ also stand for the longer waves that the mesh misses, so their shares, and those of the lowest frequencies, depend on the mesh. The four-phonon rates are sampled at random, so the lifetime and share of a mode that is scattered mostly that way can be far off.", "Tunnelling between branches is in the conductivity, and is left out of the shares of the heat and of the medians.", "The grains' walls are taken to scatter every phonon. The values by axis within one grain have the bulk crystal's tunnelling.", "Wavevectors q are in the reciprocal axes of the conventional cell.", "The values leave out spin–orbit coupling.", "The remaining notes are on the crystal's structure and ground state.", "r²SCAN puts Cu's and Ag's filled d levels too high, so such a compound's gap is typically 0.6 to 1.1 eV too narrow, and can close."], "caution": "Some of these results are doubtful; see the notes after them.", "values": {"conductivity_W_per_m_K": 1.4, "conductivity_by_axis_W_per_m_K": {"a": 1.7, "b": 1.7, "c": 0.96}, "isotopically_pure_conductivity_W_per_m_K": 1.5, "conductivity_in_100_nm_grains_W_per_m_K": 1.0, "conductivity_by_axis_within_one_100_nm_grain_W_per_m_K": {"a": 1.1, "b": 1.1, "c": 0.71}, "frequency_below_which_heat_is_carried_in_100_nm_grains_cm-1": {"50%": 39, "90%": 99}, "percent_of_heat_by_the_lowest_three_branches_in_100_nm_grains": 58, "lattice_thermal_diffusivity_mm2_per_s": 0.75, "isochoric_heat_capacity_MJ_per_m3_K": 1.92, "heat_carriers": {"median_free_path_nm": 40, "median_speed_km_per_s": 1.7, "median_lifetime_ps": 19, "percent_of_heat_capacity_that_carries_half_the_heat": 0.33}, "frequency_below_which_heat_is_carried_cm-1": {"50%": 27, "90%": 86}, "percent_of_heat_by_frequency_cm-1": {"0 to 20": 21, "20 to 40": 45, "40 to 60": 10, "60 to 80": 12, "80 to 100": 5, "100 to 120": 1, "120 to 140": 0, "over 140": 5}, "percent_of_heat_by_branch": {"1": 23, "2": 27, "3": 21, "4": 8, "5": 6, "6": 3, "7 to 24": 11}, "modes_that_carry_the_most_heat": [{"branch": 3, "at": "q = (1/11, 0, 0)", "equivalent_wavevectors": 4, "frequency_cm-1": 25, "speed_km_per_s": 4.3, "lifetime_ps": 42, "percent_of_heat": 9.1}, {"branch": 2, "at": "q = (1/11, 0, 0)", "equivalent_wavevectors": 4, "frequency_cm-1": 15, "speed_km_per_s": 2.5, "lifetime_ps": 120, "percent_of_heat": 8.9}, {"branch": 3, "at": "q = (0, 0, 1/5)", "equivalent_wavevectors": 2, "frequency_cm-1": 26, "speed_km_per_s": 3.4, "lifetime_ps": 46, "percent_of_heat": 3.9}, {"branch": 1, "at": "q = (1/11, 0, 0)", "equivalent_wavevectors": 4, "frequency_cm-1": 14, "speed_km_per_s": 2.4, "lifetime_ps": 51, "percent_of_heat": 3.4}, {"branch": 1, "at": "q = (1/11, 0, 1/5)", "equivalent_wavevectors": 8, "frequency_cm-1": 15, "speed_km_per_s": 1.6, "lifetime_ps": 55, "percent_of_heat": 3.4}, {"branch": 3, "at": "q = (1/11, 0, 1/5)", "equivalent_wavevectors": 8, "frequency_cm-1": 35, "speed_km_per_s": 2.8, "lifetime_ps": 16, "percent_of_heat": 2.8}, {"branch": 2, "at": "q = (1/11, 0, 1/5)", "equivalent_wavevectors": 8, "frequency_cm-1": 23, "speed_km_per_s": 2.3, "lifetime_ps": 23, "percent_of_heat": 2.7}, {"branch": 2, "at": "q = (1/11, 1/11, 1/5)", "equivalent_wavevectors": 8, "frequency_cm-1": 20, "speed_km_per_s": 1.7, "lifetime_ps": 44, "percent_of_heat": 2.6}], "heat_capacity_weighted_anharmonic_linewidth_percent_of_frequency": 4.4, "cubic_forces_at_classical_thermal_displacements_percent_of_harmonic": 21, "four_phonon_percent_of_heat_carrying_phonons_scattering": 35, "tunnelling_percent_of_conductivity": 10}, "structure": {"cell": {"a": 5.467, "c": 10.276}, "sites": [["Cu", "4d", 0, 0.5, 0.25], ["Hg", "2a", 0, 0, 0], ["Si", "2b", 0, 0, 0.5], ["S", "8i", 0.2167, 0.2167, 0.3692]], "relaxed_in": "r²SCAN", "starting_structure": "a calculated one from the Alexandria database"}, "ground_state": {"method": "r²SCAN", "program": "dft", "energy_above_hull_meV_per_atom": 0, "magnetic_order": "none"}, "notes_on_the_results": {"notes": ["The conductivity would be 73% higher without four-phonon scattering, and 1% lower in the relaxation-time approximation. The rise without four-phonon scattering is more than those collisions' share suggests, partly since it rests on modes with little other scattering, which are sampled coarsely.", "Our own correction for the longest sound waves, which phono3py's mesh samples poorly, gives 15% of the conductivity.", "Tunnelling isn't calculated again for the mean values without four-phonon scattering, with one isotope of each element and in grains, but is held at 0.15 W/(m K).", "By the fitted force constants, the lowest optical mode at Γ is 45 cm⁻¹, moving the atoms mostly perpendicular to c, with 46% of its kinetic energy on Hg, 39% on Cu and 15% on S; and the lowest mode of the waves that double the cell, at q = (1/2, 0, 1/2), is 36 cm⁻¹, moving the atoms mostly along c, with 90% of its kinetic energy on Hg. Under 40 cm⁻¹ the fit can be off by tens of cm⁻¹, and can hide a weak instability.", "At 300 K its phonons are strongly damped. Heat then also shifts their frequencies, which is left out, and can change the value by a third or more.", "A separate calculation of its harmonic spectrum, by frozen waves, found no imaginary mode at its own wavevectors."]}, "run_times": {"this_property": ["Drawing of randomly displaced supercells: 2 s on 4 vCPUs (AMD EPYC).", "r²SCAN single point, 70 runs: from 8 s (40 atoms, 9 k-points) to 22 s (40 atoms, 24 k-points) on 16 vCPUs (AMD EPYC), summing to 14 min.", "r²SCAN single point, 74 runs: from 14 s (24 atoms, 12 k-points) to 31 s (32 atoms, 12 k-points) on 4 vCPUs (AMD EPYC), summing to 28 min.", "r²SCAN DFPT permittivity and Born charges with their ground state (8 atoms, 245 k-points, 980-point k-mesh for the density and further k-points of its own for the field's response): 46 s on 16 vCPUs (AMD EPYC).", "phono3py and FourPhonon, phonon Boltzmann transport with three-phonon scattering and randomly sampled four-phonon processes, after a fit of force constants to given forces (8 atoms, 1,210 three-phonon q-points): 3.2 min on 16 vCPUs (AMD EPYC).", "Together these used 6.6 vCPU-hours."]}}